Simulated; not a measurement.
{"formula": "BaReCl6", "space_group": "R-3", "property": "magnetic ground state among collinear orders", "method": {"name": "r²SCAN+rVV10", "program": "dft", "known_error": "On insulators without a U in our tests, it told rightly whether a magnet has a net moment or is an antiferromagnet in 124 of 135, missed measured ordered moments by 0.4 μB on average, and gave an order to 9 of 22 that really have none. Its competing phases and elements may have used any of our builds. Put on one zero, their energies agreed within 0.13 meV per atom in nine of ten, but about one magnetic run in fifty ended in another state."}, "notes": ["The moments are spins alone, and a site's is that within a sphere whose radius is about 0.4 of its atom's shortest bond. That holds only a third to three quarters of a 4d or 5d ion's spin.", "The values with spin–orbit coupling rest on a further run, with no atom moved and the spins started along c. All the others leave it out.", "Without a U, the gap in r²SCAN+rVV10 of a compound with moments on an open d shell can be several times too narrow.", "With spin–orbit coupling a gap in r²SCAN+rVV10 is usually too narrow, so it needn't be nearer the real one than the gap without.", "The magnetic orders were compared without spin–orbit coupling, which is strong on Re, and can change which is lowest."], "caution": "Some of these results are doubtful; see the notes after them.", "structure": {"cell": {"a": 6.508, "c": 18.135}, "sites": [["Ba", "3a", 0, 0, 0], ["Re", "3b", 0, 0, 0.5], ["Cl", "18f", 0.0086, 0.4085, 0.0921]], "relaxed_in": "r²SCAN+rVV10", "starting_structure": "a calculated one from the Alexandria database"}, "values": {"magnetic_order": "antiferromagnetic", "kind_of_order_is_decided_in_this_method": true, "net_moment_μB_per_formula_unit": 0.0, "site_moments_μB": {"Re": [1.81, -1.81], "Cl": [0.05, -0.05]}, "with_spin_orbit": {"sizes_of_spin_moments_μB": {"Re": 1.77}}, "without_it_on_the_same_k_points": {"sizes_of_spin_moments_μB": {"Re": 1.81}}, "list_of_orders": [{"order": "the ground state's order (spins opposed in 2/3 of the Re–Re pairs at 6.51 Å and 2/3 at 7.12 Å)", "energy_meV_per_magnetic_atom": -7.0}, {"order": "spins opposed in 2/3 of the Re–Re pairs at 6.51 Å and 1/3 at 7.12 Å", "energy_meV_per_magnetic_atom": -6.5}, {"order": "spins opposed in none of the Re–Re pairs at 6.51 Å and all at 7.12 Å", "energy_meV_per_magnetic_atom": -6.2}, {"order": "parallel spins", "energy_meV_per_magnetic_atom": 0}]}, "ground_state": {"method": "r²SCAN+rVV10", "program": "dft", "energy_above_hull_meV_per_atom": 23}, "notes_on_the_results": {"notes": ["By their coarse meshes of k-points, the list's energies can be several meV off.", "Spins are opposed in 2/3 of the Re–Re pairs at 6.51 Å and in 2/3 at 7.12 Å. The spins form alternating (012) layers, 4.8 Å apart. With its spins parallel, the net moment is 3.00 μB per formula unit, which counts the spin outside the spheres too.", "This is the lowest state found from five collinear starts. The list's distances and energies, per Re, are from rougher runs with fewer k-points, on the structure relaxed from parallel spins. With the full k-points, and relaxed only where that promised a gain, this state lies 7.0 meV per Re below parallel spins. Relaxing this order promised next to no gain, so its structure is the one to which the parallel start relaxed. The list leaves out the state without moments, which lies at +1412."]}}